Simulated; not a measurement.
{"formula": "CaLaPTe", "space_group": "R3m", "property": "infrared spectrum", "method": {"name": "r²SCAN+rVV10, from the harmonic vibrations at Γ and the Born charges, with the response to a field in r²SCAN", "program": "dft", "known_error": "In our tests of r²SCAN on 200 measured infrared and Raman lines of 41 crystals, half of the frequencies were within 1.6% and nine in ten within 7%, soft ones worst, but no intensity was compared with a measurement."}, "notes": ["By symmetry, the optical modes are 3A1 + 3E, seen in both Raman and infrared spectra.", "Only a few kinds of bond are examined in naming a mode's motion, so it may also stretch others.", "The lines are at their harmonic, transverse frequencies. Stability away from Γ wasn't calculated. Intensities are areas, averaged over directions and for a mole of the formula as it's written. A relative one has the largest as 100. Brackets give the direction of the field that is absorbed. Only the main shares of the kinetic energy are given.", "The values leave out spin–orbit coupling.", "The remaining notes are on the crystal's structure and ground state.", "Without spin–orbit coupling, a narrow gap in r²SCAN+rVV10 of a compound of Sb, Te, Hg or Tl can be too wide as well as too narrow.", "With spin–orbit coupling a gap in r²SCAN+rVV10 is usually too narrow, so it needn't be nearer the real one than the gap without."], "structure": {"cell": {"a": 4.367, "c": 21.616}, "sites": [["Ca", "3a", 0, 0, 0], ["La", "3a", 0, 0, 0.4789], ["P", "3a", 0, 0, 0.7426], ["Te", "3a", 0, 0, 0.2436]], "relaxed_in": "r²SCAN+rVV10", "starting_structure": "a calculated one from the Alexandria database"}, "values": {"infrared_active_lines": 6, "strongest_line_cm-1": 217, "its_intensity_km_per_mol": 1393, "total_intensity_km_per_mol": 2181, "highest_polar_longitudinal_frequency_cm-1": 291, "lines": [{"frequency_cm-1": 95, "symmetry": "E (⊥ c)", "relative_intensity": 11, "raman_active": true, "kinetic_energy": "Te 49%, La 48%"}, {"frequency_cm-1": 134, "symmetry": "A1 (∥ c)", "relative_intensity": 11, "raman_active": true, "kinetic_energy": "Te 60%, La 35%"}, {"frequency_cm-1": 142, "symmetry": "E (⊥ c)", "relative_intensity": 2, "raman_active": true, "kinetic_energy": "Ca 74%"}, {"frequency_cm-1": 211, "symmetry": "A1 (∥ c)", "relative_intensity": 3, "raman_active": true, "kinetic_energy": "Ca 75%, La 21%"}, {"frequency_cm-1": 217, "symmetry": "E (⊥ c)", "relative_intensity": 100, "raman_active": true, "kinetic_energy": "P 82%", "motion": "stretches La–P and Ca–P"}, {"frequency_cm-1": 239, "symmetry": "A1 (∥ c)", "relative_intensity": 30, "raman_active": true, "kinetic_energy": "P 87%", "motion": "stretches Ca–P and La–P"}]}, "ground_state": {"method": "r²SCAN+rVV10", "program": "dft", "energy_above_hull_meV_per_atom": 57, "magnetic_order": "none"}, "notes_on_the_results": {"notes": ["The Born charges, as means over directions and each element's atoms, are 2.45 for Ca, 3.84 for La, −3.63 for P and −2.65 for Te. A line's dipole needn't follow from the mean Born charges, since their principal values run from 2.99 to 4.26 for La."]}, "run_times": {"this_property": ["r²SCAN+rVV10 finite-difference Γ-point phonons with their ground state (4 atoms, 108 k-points): 23 s on 4 vCPUs (AMD EPYC).", "r²SCAN DFPT permittivity and Born charges with their ground state (4 atoms, 108 k-points, 256-point k-mesh for the density and further k-points of its own for the field's response): 35 s on 4 vCPUs (AMD EPYC).", "Together these used 3.9 vCPU-minutes."]}}